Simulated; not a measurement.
{"formula": "Ag2TiTe3O12", "space_group": "C2/m", "property": "spin–orbit splittings at the band edges", "method": {"name": "r²SCAN with spin–orbit coupling", "program": "dft", "known_error": "In our tests on 11 semiconductors with no atom heavier than tellurium, r²SCAN's split-off energies were typically 5% under the measured ones (in Carrier and Wei, arXiv:cond-mat/0403409), while its gaps are usually too narrow, and its spin splittings have had only one test against measurement (Sakano et al., arXiv:1205.3005)."}, "notes": ["The bands, and so the gap, were made self-consistent with spin–orbit coupling, with no atom moved.", "The crystal has an inversion, which with time reversal keeps every level twofold, so no band's spins are split.", "Coordinates of k are in the reciprocal axes of the conventional cell.", "The remaining notes are on the crystal's structure and ground state.", "r²SCAN puts Cu's and Ag's filled d levels too high, so such a compound's gap is typically 0.8 to 1.5 eV too narrow, and can close."], "values": {"r²SCAN_gap_without_the_coupling_eV": 1.39, "r²SCAN_gap_with_the_coupling_eV": 1.35, "valence_top_at": "zone-boundary point k = (1, 0, 0)", "conduction_bottom_at": "Γ", "valence_spin_splitting_meV": 0, "valence_spin_splitting_coefficient_α_eV_Å": 0, "conduction_spin_splitting_meV": 0, "conduction_spin_splitting_coefficient_α_eV_Å": 0}, "structure": {"cell": {"a": 12.376, "b": 7.145, "c": 7.17, "beta": 124.85}, "sites": [["Ag", "4e", 0.25, 0.25, 0], ["Ti", "2c", 0, 0, 0.5], ["Te", "2a", 0, 0, 0], ["Te", "4f", 0.25, 0.25, 0.5], ["O", "4i", 0.0679, 0, 0.8225], ["O", "4i", 0.3215, 0, 0.5659], ["O", "8j", 0.1283, 0.1909, 0.5677], ["O", "8j", 0.1268, 0.1968, 0.1752]], "relaxed_in": "r²SCAN", "starting_structure": "a guess, made by putting other elements into another crystal's structure, and relaxing or resizing it with learned potentials"}, "ground_state": {"method": "r²SCAN", "program": "dft", "energy_above_hull_meV_per_atom": 0, "magnetic_order": "none"}, "notes_on_the_results": {"notes": ["Without the coupling, neither edge is a threefold level that lies clear of the other bands, so no split-off energy is given."]}, "run_times": {"this_property": ["r²SCAN+SOC single point with band energies (18 atoms, 48 k-points, with a search for the band edges over many further k-points): 12 s on 16 vCPUs (AMD EPYC)."]}}